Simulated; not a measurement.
{"film": "amorphous In–Ga oxide (In:Ga = 1:5)", "defect": "an oxygen vacancy", "method": "Plane-wave PAW DFT in VASP 6.6.1, with the potentials In_d, Ga_d_GW, Zn, O and H, at 450 eV, in a periodic amorphous cell of about 72 metal atoms, made self-consistent at the one k-point (¼, ¼, ¼). Each run begins with a rough one in PBEsol, which in a charged cell gives a BRMIX warning, as it starts from neutral atoms. Every run is a single point at a structure that r²SCAN relaxed in our DFT code, in a cell that a learned potential had quenched. A defect's structure is a minimum from a search about one site. It needn't be the lowest there, nor its charge the stable one. The cell has one defect for about 100 O, and a uniform background cancels any charge. Its O are matched to the perfect film's by the least movement, which also names any vacant site, and a distance from the defect is from the nearest of that site and its H. r²SCAN and LAK are meta-GGAs, and HSE06 is a screened hybrid. A hyperfine coupling, as ESR or ENDOR sees it, is between the cell's one unpaired electron and a nucleus, with the atoms at rest, scalar relativity and no spin–orbit coupling. It has an isotropic (Fermi contact) part and a dipolar one, and its principal values include both. The core's polarisation is included for O, and left out for the metals. The nuclear g-factors are 5.586 for ¹H, −0.758 for ¹⁷O, 1.231 for ¹¹⁵In, 1.344 for ⁶⁹Ga and 0.350 for ⁶⁷Zn, from PySCF's table. An atom's spin is that within its own sphere, so the atoms' spins add up to less than one, and H's small sphere holds only about 37% of a neutral H atom's. The spread is the share of the atoms over which the spin lies, by the participation ratio of their spins' sizes. The pattern's standard deviation is that in field of all the ESR lines together, resolved splittings included, from the couplings of all the cell's In, Ga and H, taken as those isotopes, over all directions, at a g of 2 and in a much greater field. It isn't one line's width, and where one nucleus gives most of it, ESR may see separate lines. In, Ga and Zn count as bonded to O within 2.65, 2.35 and 2.5 Å, and to H within 2.45, 2.2 and 2.25, and H to O within 1.3. Sites with no such form, which can be most of them, give no value. Two sites that lead to one form count once, and a quantity is over those that have it in all its methods.", "film's_making": "The film is modelled by 8 cubic, periodic and stoichiometric cells of 180 atoms, with no surface and no hydrogen of their own. A learned potential cooled each from a melt, at 10 K/ps from 1,900 to 700 K, at no pressure. r²SCAN relaxed the cells to zero pressure, though a cube keeps a shear stress of about 1 GPa, and aged them: it put a vacancy (neutral, and +2) or a proton at each O, or a hydride beside each metal atom, relaxed, undid that and relaxed again, and kept any form that was over 0.04 eV lower with no O–O or metal–metal bond. A wider search can still find lower ones. A sputtered or ALD film isn't made so, and its structure may differ.", "known_errors": "Such a form is almost never the stable one, and many sites have none. Of about 2,100, 99% lay over the mean of the two neighbouring charges in HSE06, and a neutral H atom by 1.7 to 3.2 eV. In eight small radicals in r²SCAN, each element's largest principal values were on average within 3% of those of PySCF with all electrons. In another, whose spin lies in a p orbital of O, r²SCAN's isotropic part there was 50% too large, and HSE06's 4%. At a Zn with spin in its d shell, the core's term that is left out can exceed the isotropic coupling. In six defects' cells in r²SCAN, four k-points moved the largest isotropic coupling by at most 3%, though in three the gap closed, so a larger cell, which wasn't tried, might not hold the electron so. LAK's and HSE06's values are at r²SCAN's structure, and would differ at their own. No second code has repeated a film.", "lab_check": "Against the largest principal values at ten nuclei, of interstitial Zn in ZnSe, H in CaF₂, muonium in MgO and the radicals ZnH, GaO and InO, HSE06's median miss was 5%, with eight within 30%, which passes our bars of 15% and three quarters. r²SCAN's was 5%, and LAK's 6%. But the only Ga and In among them, in GaO and InO, were 46 and 68% too small in HSE06, 30 and 44% in r²SCAN, and 10 and 12% in LAK. We found no measured coupling of a vacancy, or in a film.", "summary_of": "Hyperfine couplings", "density_g/cm³": 5.5, "cells": 8, "the standard deviation of the whole ESR pattern at charge +1, in mT": {"values": 27, "how_many_of_those_are_of_a_form_that": {"lies over another that a wider search found at its site": 2, "relaxes to another structure in HSE06": 1, "is shallow in r²SCAN, and may ionise in a larger cell": 3}, "mean": {"r²SCAN": 147.1, "LAK": 146.4, "HSE06": 153.1}, "standard_deviation": {"r²SCAN": 138.9, "LAK": 140.0, "HSE06": 147.6}, "least": {"r²SCAN": 51.5, "LAK": 52.1, "HSE06": 53.5}, "most": {"r²SCAN": 690.6, "LAK": 711.0, "HSE06": 714.9}}, "¹¹⁵In's isotropic coupling at the metal with the most spin at charge +1, in MHz": {"values": 5, "how_many_of_those_are_of_a_form_that": {"is shallow in r²SCAN, and may ionise in a larger cell": 1}, "mean": {"r²SCAN": 3690, "LAK": 3629, "HSE06": 3934}, "standard_deviation": {"r²SCAN": 1814, "LAK": 1966, "HSE06": 1848}, "least": {"r²SCAN": 2028, "LAK": 1850, "HSE06": 2086}, "most": {"r²SCAN": 6729, "LAK": 6928, "HSE06": 6966}}, "⁶⁹Ga's isotropic coupling at the metal with the most spin at charge +1, in MHz": {"values": 22, "how_many_of_those_are_of_a_form_that": {"lies over another that a wider search found at its site": 2, "relaxes to another structure in HSE06": 1, "is shallow in r²SCAN, and may ionise in a larger cell": 2}, "mean": {"r²SCAN": 2049, "LAK": 2108, "HSE06": 2093}, "standard_deviation": {"r²SCAN": 803, "LAK": 860, "HSE06": 853}, "least": {"r²SCAN": 1089, "LAK": 1114, "HSE06": 1134}, "most": {"r²SCAN": 3987, "LAK": 4158, "HSE06": 4160}, "mean_by_the_atom's_neighbours,_or_for_a_hydroxyl's_H_by_its_O's": {"3 O (19 values)": {"r²SCAN": 2113, "LAK": 2181, "HSE06": 2160}, "4 O (3 values)": {"r²SCAN": 1645, "LAK": 1643, "HSE06": 1666}}}}